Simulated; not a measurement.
{"formula": "KCoTiSe3", "space_group": "P2_1/m", "property": "electric field gradients and quadrupole couplings", "method": {"name": "r²SCAN", "program": "dft", "known_error": "In our tests on 74 crystals, none a known magnet or with a U, 83 quadrupole couplings lay typically 10% from the measured ones, but small ones can be far off, and in four salts with nearly degenerate d orbitals Fe's Mössbauer splittings were mostly 1.6 to 3 times too large."}, "notes": ["The gradients are for atoms at rest. Vzz is the tensor's principal value of largest size. A coupling is the size of eQVzz/h, for the isotope's tabulated quadrupole moment Q (Stone, IAEA, INDC(NDS)-0833, 2021). A site's number counts its element's sites in the structure's order.", "The gradients are those of the magnetic state, whose order, uneven filling of the orbitals or slight distortion can give a site a gradient or an asymmetry that the structure's symmetry forbids. Where it makes a site's atoms differ, the largest is given. An NQR line leaves out the hyperfine field of that order, which would split it.", "The remaining notes are on the crystal's structure and ground state.", "r²SCAN's large moments can open a gap in a chalcogenide or pnictide of Fe, Co or Ni that is really a metal, as FeSe is, though a real gap may also be over twice as wide.", "r²SCAN can choose the wrong magnetic order, or give one to a crystal that really has none."], "caution": "The crystal's structure or ground state is in some doubt; see the notes after the results.", "structure": {"cell": {"a": 8.589, "b": 3.728, "c": 9.549, "beta": 113.27}, "sites": [["K", "2e", 0.2358, 0.25, 0.254], ["Co", "2e", 0.0789, 0.25, 0.607], ["Ti", "2e", 0.6923, 0.25, 0.1648], ["Se", "2e", 0.1144, 0.25, 0.8654], ["Se", "2e", 0.5313, 0.25, 0.8628], ["Se", "2e", 0.7717, 0.25, 0.4497]], "relaxed_in": "r²SCAN", "starting_structure": "a calculated one from the Alexandria database"}, "values": {"sites": {"K": {"Vzz_1e21_V_per_m2": -1.45, "asymmetry": 0.09, "isotope": "39K", "quadrupole_coupling_size_MHz": 2.11, "highest_NQR_line_MHz": 1.06}, "Co": {"Vzz_1e21_V_per_m2": 2.8, "asymmetry": 0.4, "Vzz_axis": "at 24° to its shortest bond (to Se)", "isotope": "59Co", "quadrupole_coupling_size_MHz": 28.4, "highest_NQR_line_MHz": 5.99}, "Ti": {"Vzz_1e21_V_per_m2": -2.09, "asymmetry": 0.01, "isotope": "49Ti", "quadrupole_coupling_size_MHz": 12.5, "highest_NQR_line_MHz": 2.67}, "Se1": {"Vzz_1e21_V_per_m2": 7.48, "asymmetry": 0.54}, "Se2": {"Vzz_1e21_V_per_m2": -4.8, "asymmetry": 0.03}, "Se3": {"Vzz_1e21_V_per_m2": -7.11, "asymmetry": 0.48}}}, "ground_state": {"method": "r²SCAN", "program": "dft", "energy_above_hull_meV_per_atom": 0, "magnetic_order": "antiferromagnetic"}, "notes_on_the_results": {"notes": ["By Löwdin's projections, Co's d orbitals hold 7.72 electrons, and dxy + dx²−y² − (dxz + dyz)/2 − dz² is +0.14, with z along the axis of Vzz. These counts move charge from anions to cations, so they compare only between sites with like neighbours, and to about 0.03 electron. A positive imbalance makes Vzz more positive, but uneven p orbitals, which aren't counted, often outweigh it.", "The remaining notes are on the crystal's structure and ground state.", "Against the structure on which the magnetic orders were first compared, the lowest one's relaxation strains the crystal by up to 1.1% and shifts atoms by up to 0.12 Å."]}, "run_times": {"this_property": ["r²SCAN single point with electric field gradients (12 atoms, 144 k-points, spin-polarised): 91 s on 16 vCPUs (Intel Xeon).", "r²SCAN single point (12 atoms, 144 k-points, spin-polarised): 83 s on 16 vCPUs (Intel Xeon).", "Together these used 46 vCPU-minutes."]}}